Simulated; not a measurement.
{"formula": "Zr2Pt2GaBi", "space_group": "I-42d", "property": "self-trapping of a carrier as a small polaron", "of": {"carrier": "hole"}, "method": {"name": "r²SCAN supercell at one k-point, searched from several distortions in PBEsol, with the carrier's self-interaction avoided by taking its energy from an orbital of the distorted, neutral cell and its forces from a run with a twentieth of it", "program": "VASP 6.6.1, with our DFT code for the permittivities", "known_error": "In 34 cases in oxides and halides, of which only three were free holes, it agreed with measurement on whether a carrier traps itself."}, "notes": ["The values leave out spin–orbit coupling.", "The remaining notes are on the crystal's structure and ground state.", "In an intermetallic compound, boride, carbide or silicide of a transition metal, the gap in r²SCAN can be too wide as well as too narrow.", "With spin–orbit coupling a gap in r²SCAN is usually too narrow, so it needn't be nearer the real one than the gap without."], "values": {"trapping_energy_eV": 0.0}, "structure": {"cell": {"a": 6.359, "c": 12.672}, "sites": [["Zr", "8c", 0, 0, 0.2442], ["Pt", "8d", 0.2343, 0.25, 0.125], ["Ga", "4a", 0, 0, 0], ["Bi", "4b", 0, 0, 0.5]], "relaxed_in": "r²SCAN", "starting_structure": "a calculated one from the Open Quantum Materials Database"}, "ground_state": {"method": "r²SCAN", "program": "our DFT code", "energy_above_hull_meV_per_atom": 0, "magnetic_order": "none"}, "notes_on_the_results": {"notes": ["The supercell has 60 atoms, and its images lie 11.9 Å apart. In that cell, at one mean-value k-point, away from Γ, VASP relaxed three starting distortions with PBEsol, in which none bound the hole, and then the likeliest of them with r²SCAN. In r²SCAN, at that k-point, the undistorted cell's highest filled orbital is 51% on Zr, 32% on Pt and 14% on Ga, counting only what lies within spheres about the atoms.", "No self-trapped hole was found. From the likeliest starting structure it spread too far to count as localised in both functionals, even when the forces that it exerts on the atoms were artificially increased. So the trapping energy is given as 0. A large polaron, wider than the cell, isn't ruled out.", "A starting distortion around a single atom was calculated for Zr, Pt and Ga, and for no other element. A lower state may have been missed, since the starting structures covered not the site of Bi. Much of the valence-band top lies on Pt."]}, "run_times": {"this_property": ["Our DFT code, r²SCAN single point (12 atoms, 32 k-points): 12 s on 4 vCPUs (AMD EPYC).", "Our DFT code, r²SCAN DFPT Γ-point phonons, permittivity and Born charges with their ground state (12 atoms, 5×5×5 k-mesh, further k-points of its own for the field's response): 84 s on 16 vCPUs (AMD EPYC)."]}}